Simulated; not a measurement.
{"formula": "V6CN3", "space_group": "R3", "property": "plasma frequency and Fermi velocity", "method": {"name": "r²SCAN", "program": "The DFT code and BoltzTraP2 26.3.1", "known_error": "In our tests on 28 metals, its plasma frequencies missed the measured ones by 13% in the median and were mostly too high, most of all in the magnets Fe and FeSn, at 1.7 and 2.6 times the measured."}, "notes": ["BoltzTraP2 interpolated the bands from 432 irreducible k-points. The sums over the Fermi surface are at 300 K, without spin–orbit coupling. The plasma frequency is Drude's, unscreened. All electrons are taken to have one mean free path λ, which isn't calculated. Correlations that make electrons heavier are left out."], "structure": {"cell": {"a": 4.917, "c": 14.075}, "sites": [["V", "9b", 0.0027, 0.6786, 0], ["V", "9b", 0.0025, 0.3211, 0.5001], ["C", "3a", 0, 0, 0.0929], ["N", "3a", 0, 0, 0.4077], ["N", "3a", 0, 0, 0.5931], ["N", "3a", 0, 0, 0.9076]], "relaxed_in": "r²SCAN", "starting_structure": "a calculated one from the Alexandria database"}, "values": {"plasma_frequency_eV": 3.07, "rms_fermi_velocity_1e5_m_per_s": 2.91, "resistivity_times_mean_free_path_1e-16_ohm_m2": 15.6, "lowest_plasma_frequency_eV": 2.98, "highest_plasma_frequency_eV": 3.23, "resistivity_times_mean_free_path_along_best_axis_1e-16_ohm_m2": 14.2, "resistivity_times_mean_free_path_along_worst_axis_1e-16_ohm_m2": 16.4}, "ground_state": {"method": "r²SCAN", "program": "dft", "energy_above_hull_meV_per_atom": 46, "magnetic_order": "none"}, "notes_on_the_results": {"notes": ["The plasma frequency is 2.98 eV in the ab plane and 3.23 along c, with a root mean square of 3.07. On their own k-mesh, these sums have 0.42 states per eV and atom at the Fermi level.", "The resistivity times λ is 16.4 × 10⁻¹⁶ Ω m² in the ab plane and 14.2 along c, with a harmonic mean of 15.6."]}, "run_times": {"this_property": ["r²SCAN single point with band energies, 3 runs (10 atoms, 448 k-points): from 9 s (bands at 138 k-points) to 14 s (bands at 432 k-points) on 16 vCPUs (AMD EPYC), summing to 36 s.", "BoltzTraP2, band interpolation and Boltzmann transport, 2 runs (10 atoms, 8 bands): 3 s (138 irreducible k-points) and 4 s (432 irreducible k-points) on 4 vCPUs (AMD EPYC).", "Together these used 10 vCPU-minutes."]}}